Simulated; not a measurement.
{"formula": "FeZn5", "space_group": "Cmmm", "property": "orbital make-up of the electronic states", "method": {"name": "r²SCAN, with Löwdin's projections of the states", "program": "our DFT code", "known_error": "In our tests on 61 crystals, our DFT code and VASP agreed within 0.05 eV on a centre and 1 point on a share nine times in ten, but another choice of orbitals often changes a share by 10 to 60% of itself, and typically moves a centre by 0.1 eV, or by 0.3 for an early metal's d and 0.7 for a metal's p."}, "notes": ["Our DFT code projects the states on free atoms' orbitals, made orthogonal by Löwdin's method, and our own script averages over energy, so counts and shares are approximate.", "A shell's centre is the mean energy of the middle 80% of its filled states, over all its element's atoms, and its marks are the means around their 10% and 90% points. Its count includes its share of the bonds, so a formally empty shell has one too.", "In our tests against measurement (in arXiv:1505.05245 and arXiv:2007.11150), r²SCAN put the d states of Zn and Cd 1.6 to 3.2 eV too high.", "Energies are from the Fermi level, and states are counted down to −12 eV, or −17 for Zn 3d. A shell may have gaps between its marks, so its centre is a mean and needn't be a level. Weight in a distant band can pull a mark far out, and the centre too.", "Densities of states are of both spins, and are converged to about 5%, except beside narrow peaks and in dips. Those at the Fermi level are averaged over about 0.1 eV, so beside a steep edge they take in its tail.", "The remaining notes are on the crystal's structure and ground state.", "r²SCAN puts the magnetic metals Cr, Fe and Co too low in energy beside many of their compounds, so one that has been made can seem unstable, most of all where that element is among its competing phases.", "r²SCAN can give a metal moments that are too large, or that the real one lacks, and can choose the wrong order."], "caution": "Some of these results are doubtful; see the notes after them.", "structure": {"cell": {"a": 3.78, "b": 11.241, "c": 3.781}, "sites": [["Fe", "2a", 0, 0, 0], ["Zn", "2c", 0.5, 0, 0.5], ["Zn", "4i", 0, 0.3337, 0], ["Zn", "4j", 0, 0.1629, 0.5]], "relaxed_in": "r²SCAN", "starting_structure": "a calculated one from the Alexandria database"}, "values": {"filled_shells": {"Fe 3d": {"electrons_per_atom": 7.0, "centre_eV": -2.51, "lower_mark_eV": -4.3, "upper_mark_eV": -0.7}, "Zn 3d": {"electrons_per_atom": 10.0, "centre_eV": -7.9, "lower_mark_eV": -8.6, "upper_mark_eV": -7.3}}, "states_at_the_fermi_level_per_eV_per_atom": 0.25, "mean_states_per_eV_per_atom_in_ranges_from_the_fermi_level": {"−1.5 to 0 eV": 0.43, "−0.3 to 0 eV": 0.25, "0 to 0.3 eV": 0.23, "0 to 1.5 eV": 0.37}, "shares_at_the_fermi_level_percent": {"Fe 3d": 48, "Zn 3d": 2, "the rest": 50}, "states_at_the_fermi_level_per_eV_per_atom_of_its_element": {"Fe 3d": 0.73, "Zn 3d": 0.006}}, "ground_state": {"method": "r²SCAN", "program": "our DFT code", "energy_above_hull_meV_per_atom": 14, "magnetic_order": "antiferromagnetic"}, "notes_on_the_results": {"notes": ["Within 1.5 eV of the Fermi level the density of states, per eV and atom and averaged over about 0.1 eV, is highest (0.79) at +1.45 eV. Within 1.5 eV of the Fermi level it is lowest (0.22) at +0.20 eV.", "The rest of the states lies in shells that aren't named, such as most elements' outer s, or in no orbital, as between the atoms. At the Fermi level it is so large that the named shells are a poor description. Most metals' empty p shells aren't projected on, so their neighbours' counts and shares take in part of that weight."]}, "run_times": {"this_property": ["Our DFT code, r²SCAN single point with density of states (12 atoms, 324 k-points, 1,734-point k-mesh for the density of states, spin-polarised): 44 s on 16 vCPUs (AMD EPYC)."]}}